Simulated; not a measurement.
{"formula": "KCaAcCl6", "space_group": "P-31c", "property": "Bader charges", "method": {"name": "r²SCAN+rVV10, with Bader's analysis of the density", "program": "our DFT code", "known_error": "In our tests on over 100 crystals, our DFT code's and VASP's mean charges of an element differed by 0.01 e in the median, and by about 0.3 e at most, in perchlorates, where our DFT code's match a calculation with all the electrons."}, "notes": ["A Bader charge is not an oxidation state: in a salt it's usually smaller, and in an alloy it also counts how the atoms share the space.", "Our own script averages the atoms' charges, and gives any maximum of the density on a bond between two like atoms of a non-metal or metalloid to those atoms.", "The values leave out spin–orbit coupling.", "The remaining notes are on the crystal's structure and ground state.", "The gap of a halide in r²SCAN+rVV10 is typically 25 to 35% too narrow, by our tests."], "structure": {"cell": {"a": 7.38, "c": 12.505}, "sites": [["K", "2b", 0, 0, 0], ["Ca", "2c", "1/3", "2/3", 0.25], ["Ac", "2d", "2/3", "1/3", 0.25], ["Cl", "12i", 0.0162, 0.3687, 0.1289]], "relaxed_in": "r²SCAN+rVV10", "starting_structure": "a calculated one from the Alexandria database"}, "values": {"mean_charges_e": {"K": 0.88, "Ca": 1.6, "Ac": 2.27, "Cl": -0.79}, "mean_basin_volumes_Å3": {"K": 21.9, "Ca": 13.1, "Ac": 24.9, "Cl": 37.8}}, "ground_state": {"method": "r²SCAN+rVV10", "program": "our DFT code", "energy_above_hull_meV_per_atom": 101, "magnetic_order": "none"}, "notes_on_the_results": {"notes": ["The basins leave out 3% of the cell, where the density is under 0.001 electrons per bohr³."]}, "run_times": {"this_property": ["Our DFT code, r²SCAN+rVV10 single point with Bader charges (18 atoms, 75 k-points): 25 s on 16 vCPUs (Intel Xeon)."]}}